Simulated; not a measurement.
{"formula": "BaMgMnS3", "space_group": "Cmcm", "property": "relaxed structure and formation energy", "method": {"name": "r²SCAN", "program": "dft", "known_error": "On compounds other than oxides and halides in our tests, it missed measured formation enthalpies by 0.06 eV per atom and volumes by 1.6% on average. Its competing phases and elements may have used any of our builds. Put on one zero, their energies agreed within 0.13 meV per atom in nine of ten, but about one magnetic run in fifty ended in another state."}, "notes": ["A learned potential took the relaxation's first steps, and DFT finished it. No distortion of lower symmetry was looked for, except any that an order of spins or orbitals brings, so the crystal may be unstable against one.", "The hull is built from a list of measured and predicted phases of these elements, in the same method. Most of those were relaxed by a learned potential and then loosely by DFT, which in a few left the potential's cell as it was.", "In our tests the cohesive energies of 22 transition metals missed by 0.4 eV per atom on average, and a compound carries its elements' errors in proportion.", "A label such as S1 counts that element's sites, in the structure's order.", "Our list of phases has no other structure of this formula, so none was compared.", "Its gap is called direct or indirect in the zone of the magnetic cell, which is twice as large as the crystal's primitive cell and folds its bands.", "r²SCAN can choose the wrong magnetic order, or give one to a crystal that really has none."], "caution": "Some of these results are doubtful; see the notes after them.", "values": {"formation_energy_eV_per_atom": -1.715, "energy_above_hull_meV_per_atom": 51, "cohesive_energy_eV_per_atom": 4.36, "band_gap_eV": 1.91, "gap_is_direct": false, "least_direct_gap_eV": 1.93, "density_g_per_cm3": 3.82, "volume_Å3_per_atom": 22.68, "magnetic_order": "antiferromagnetic", "kind_of_order_is_decided_in_this_method": true, "net_moment_μB_per_formula_unit": 0.0, "dimensions_of_bonding": 3, "is_polar": false, "nearest_neighbours_Å": {"Mn–S": 2.35, "Mg–S": 2.62, "Ba–S": 3.21}, "neighbours": {"Ba": "8 S (2 at 3.21, 4 at 3.27 and 2 at 3.44 Å)", "Mg": "6 S (2 at 2.62 and 4 at 2.72 Å) [MgS₆ octahedron, angles 84 to 96°]", "Mn": "4 S (2 at 2.35 and 2 at 2.39 Å) [MnS₄ tetrahedron, angles 108 to 116°]", "S1": "2 Mn at 2.39 Å, 2 Mg at 2.62 Å and 2 Ba at 3.21 Å", "S2": "1 Mn at 2.35 Å, 2 Mg at 2.72 Å and 3 Ba (2 at 3.27 and 1 at 3.44 Å)"}, "shortest_distances_of_other_pairs_Å": {"Mg–Mn": 3.21, "Ba–Mn": 3.67}, "lowest_mixture_of_other_formulas": [{"formula": "BaMnS2", "space_group": "Pnma", "share_of_atoms": 0.667, "formation_energy_eV_per_atom": -1.811, "structure_is_from": "the Materials Project"}, {"formula": "MgS", "space_group": "Fm-3m", "share_of_atoms": 0.333, "formation_energy_eV_per_atom": -1.677, "structure_is_from": "the Materials Project"}], "energy_above_that_mixture_meV_per_atom": 51}, "structure": {"cell": {"a": 4.037, "b": 13.673, "c": 9.859}, "sites": [["Ba", "4c", 0, 0.2517, 0.25], ["Mg", "4a", 0, 0, 0], ["Mn", "4c", 0, 0.5276, 0.25], ["S", "4c", 0, 0.9345, 0.25], ["S", "8f", 0, 0.3733, 0.5555]], "relaxed_in": "r²SCAN", "before_relaxation": {"source": "a calculated one from the Open Quantum Materials Database", "space_group": "Cmcm", "cell": {"a": 4.062, "b": 13.72, "c": 9.843}, "sites": [["Ba", "4c", 0, 0.2523, 0.25], ["Mg", "4a", 0, 0, 0], ["Mn", "4c", 0, 0.5291, 0.25], ["S", "4c", 0, 0.9342, 0.25], ["S", "8f", 0, 0.3734, 0.5556]]}}, "notes_on_the_results": {"notes": ["Through its 8 S, Ba shares faces with 2 Ba, edges with 4 Ba, 6 Mg and 3 Mn, and corners with 4 Mg and 4 Mn. Through its 6 S, Mg shares edges with 6 Ba, 2 Mg and 4 Mn, and corners with 4 Ba and 2 Mg (Mg–S–Mg 140°). Through its 4 S, Mn shares edges with 3 Ba and 4 Mg, and corners with 4 Ba and 2 Mn (Mn–S–Mn 116°).", "The formation energy is relative to bcc Ba, hcp Mg, antiferromagnetic δ-Mn (lower in r²SCAN than its usual form) and orthorhombic S₈.", "Without a U, the gap in r²SCAN of a compound with moments on an open d shell can be several times too narrow."]}, "run_times": {"relaxation_and_ground_state": ["The learned potential PET-OMat, first guess at the structure, which DFT may not use (12 atoms): 6 s on 4 vCPUs (AMD EPYC).", "r²SCAN single point, 7 runs (spin-polarised): from 15 s (12 atoms, 48 k-points) to 35 s (12 atoms, 144 k-points) on 4 vCPUs (AMD EPYC), summing to 2.5 min.", "r²SCAN single point, 6 runs (24 atoms, spin-polarised): from 8 s (24 k-points, light settings) to 17 s (72 k-points) on 16 vCPUs (AMD EPYC), summing to 61 s.", "r²SCAN relaxation, 2 runs (spin-polarised, 5 steps): 11 s (12 atoms, 48 k-points) and 16 s (24 atoms, 20 k-points) on 16 vCPUs (AMD EPYC).", "r²SCAN single point with band energies, 3 runs (24 atoms, 72 k-points, spin-polarised): from 33 s (bands at 41 k-points) to 41 s (bands at 70 k-points) on 16 vCPUs (AMD EPYC), summing to 1.8 min.", "Together these used 63 vCPU-minutes."]}}